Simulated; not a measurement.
{"formula": "Pd7BiSb2", "space_group": "I4/mmm", "property": "Mössbauer parameters", "of": {"nucleus": "121Sb"}, "method": {"name": "r²SCAN", "program": "dft", "known_error": "In our tests its isomer shifts missed 16 measured ones by 0.5 mm/s on average, and its quadrupole couplings missed 83 measured ones of various elements, three of them Sb's, by 10% in the median."}, "notes": ["The parameters are for atoms at rest. Velocities are for the γ ray of 37.13 keV. The coupling is eQVzz, for the ground level's tabulated quadrupole moment Q of −543 mb (Stone, IAEA, INDC(NDS)-0833, 2021).", "The isomer shift is against InSb, from the density at the nucleus by a straight line that is fitted to the measured shifts of 16 sites. In our tests that line put InSb itself at +0.47 mm/s, and not at zero. How well it ranks similar crystals hasn't been tested.", "Spin–orbit coupling is left out, which can move the gradients at and beside Bi and Sb. In our tests it moved some heavy elements' by next to nothing, and Bi's in Bi₂Se₃ by over half."], "values": {"sites": {"Sb": {"isomer_shift_mm_per_s": 1.7, "quadrupole_coupling_mm_per_s": 2.06, "Vzz_1e21_V_per_m2": -4.7, "asymmetry": 0, "Vzz_axis": "along c"}}}, "structure": {"cell": {"a": 4.11, "c": 21.896}, "sites": [["Pd", "2a", 0, 0, 0], ["Pd", "4d", 0, 0.5, 0.25], ["Pd", "8g", 0, 0.5, 0.0946], ["Bi", "2b", 0, 0, 0.5], ["Sb", "4e", 0, 0, 0.1704]], "relaxed_in": "r²SCAN", "starting_structure": "a calculated one from the Alexandria database"}, "ground_state": {"method": "r²SCAN", "program": "dft", "energy_above_hull_meV_per_atom": 71, "magnetic_order": "none"}, "notes_on_the_results": {"notes": ["By Löwdin's projections, Sb's valence shell holds 1.55 s and 3.37 p electrons, of which the p orbital along the axis of Vzz holds 1.17 electrons, and the two across it 1.10 each on average. These counts move charge from anions to cations, so they compare only between sites with like neighbours, and to about 0.03 electron. In our tests an imbalance of under 0.2 electron followed the gradient poorly. In a few test crystals an s electron was worth about −19 mm/s of shift, and a p electron +1."]}, "run_times": {"this_property": ["r²SCAN single point with electric field gradients (10 atoms, 2,304 k-points): 14 s on 16 vCPUs (AMD EPYC).", "r²SCAN single point with electric field gradients (10 atoms, 1,024 k-points): 30 s on 4 vCPUs (AMD EPYC).", "r²SCAN single point (10 atoms, 576 k-points): 26 s on 4 vCPUs (AMD EPYC).", "Together these used 7.5 vCPU-minutes."]}}